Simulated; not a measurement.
{"formula": "La2ScCu", "space_group": "P4mm", "property": "electric field gradients and quadrupole couplings", "method": {"name": "r²SCAN", "program": "dft", "known_error": "These runs use the DFT code's usual PAW data, as the ground state did."}, "notes": ["The gradients are for atoms at rest. Vzz is the tensor's principal value of largest size. A coupling is the size of eQVzz/h, for the isotope's tabulated quadrupole moment Q (Stone, IAEA, INDC(NDS)-0833, 2021). A site's number counts its element's sites in the structure's order.", "The gradients are those of the magnetic state, whose order, uneven filling of the orbitals or slight distortion can give a site a gradient or an asymmetry that the structure's symmetry forbids. Where it makes a site's atoms differ, the largest is given. An NQR line leaves out the hyperfine field of that order, which would split it."], "caution": "Some of these results are doubtful; see the notes after them.", "structure": {"cell": {"a": 3.491, "c": 8.85}, "sites": [["La", "1a", 0, 0, 0], ["La", "1b", 0.5, 0.5, 0.337], ["Sc", "1a", 0, 0, 0.6269], ["Cu", "1b", 0.5, 0.5, 0.7698]], "relaxed_in": "r²SCAN", "starting_structure": "a calculated one from the Alexandria database"}, "values": {"sites": {"La1": {"Vzz_1e21_V_per_m2": -8.19, "asymmetry": 0.0, "isotope": "139La", "quadrupole_coupling_size_MHz": 40.8, "highest_NQR_line_MHz": 8.75}, "La2": {"Vzz_1e21_V_per_m2": -9.21, "asymmetry": 0.0, "isotope": "139La", "quadrupole_coupling_size_MHz": 45.9, "highest_NQR_line_MHz": 9.83}, "Sc": {"Vzz_1e21_V_per_m2": 2.44, "asymmetry": 0.0, "isotope": "45Sc", "quadrupole_coupling_size_MHz": 13.0, "highest_NQR_line_MHz": 2.79}, "Cu": {"Vzz_1e21_V_per_m2": -0.83, "asymmetry": 0.0, "Vzz_axis": "along c", "isotope": "63Cu", "quadrupole_coupling_size_MHz": 4.39, "highest_NQR_line_MHz": 2.2}}}, "ground_state": {"method": "r²SCAN", "program": "dft", "energy_above_hull_meV_per_atom": null, "magnetic_order": "antiferromagnetic", "kind_of_order_is_decided_in_this_method": false}, "notes_on_the_results": {"notes": ["At La1, La2 and Sc, a coarser mesh of k-points may change the gradient by up to a quarter, or by 0.04 × 10²¹ V/m² where it is small.", "The remaining notes are on the crystal's structure and ground state.", "DFT often gives a metal weak moments that the real one lacks, so this one's may not be real.", "We don't give the energy above the hull, which is in doubt."]}, "run_times": {"this_property": ["r²SCAN single point with electric field gradients (8 atoms, 1,944 k-points, spin-polarised): 7.6 min on 16 vCPUs (Intel Xeon).", "r²SCAN single point with electric field gradients on a coarser k-mesh as a check (8 atoms, 900 k-points, spin-polarised): 6.0 min on 4 vCPUs (Intel Xeon).", "Together these used 2.4 vCPU-hours."]}}